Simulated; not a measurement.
{"series": "Core levels after adsorption of water and the alcohols, ROH, on bare Si(111), with adatoms and rest atoms (2×2)", "what_changes": "the group R", "about": "These values are gathered from the members' own records, and the series may have further members that aren't given here. A pair of members is compared in the methods that have both. The methods disagree on it if two put it in opposite orders, each by more than any stated margin, and it's otherwise too close to tell if one is within that margin. Signs are counted likewise. A percentage is null where the mean size is within the margin. Agreement between methods doesn't show that they're right.", "quantities": [{"quantity": "O 1s binding energy from the clean face's vacuum level, in eV", "methods_and_checks": ["Plane-wave PAW DFT in VASP 6.6.1, as the difference of total energies with and without a core hole, corrected on a surface for the hole's periodic images. Each functional takes the same structure, which r²SCAN+rVV10 in our DFT code relaxed, mostly from a learned potential's proposal. Each element's binding energies are tied to one measured line, so the functionals' agreement on their size shows little, and it's their changes between members that test them. The runs have a frozen core, and on our test molecules r²SCAN's 2p shifts of Al, Si, P and S were on average 6 to 7% larger than all-electron PySCF's, by up to 0.6 eV, and some metals' were off by as large a share or more. A small shift whose initial- and final-state parts nearly cancel can be off by a larger one. A member with unlike atoms of an element gives the sort that its note names. Unless the quantity names an element, that atom can be of another element from one member to the next, as the one that binds comes first. Outside metals each face has its own zero, its vacuum level, so a change of binding energy between faces includes that of their potentials, and spectra wouldn't show it as it stands. Members can differ in their site and coverage, and their own records have the known errors."], "members": [{"member": "MeOH", "note": "1s of O in MeOH, bonded to H and C, and to Si of the surface; its own record has a doubt. Its energy was slow to settle, probably as electrons drifted into a level that the hole pulls down, so every functional's value may include some or all of that transfer.", "HSE06": 539.9, "PBEsol": 539.81}, {"member": "EtOH", "note": "1s of O in EtOH, bonded to H and C, and to Si of the surface", "r²SCAN": 539.57, "HSE06": 539.55, "PBEsol": 539.48}]}, {"quantity": "shift of the named atom's line from the free molecule's, in eV", "methods_and_checks": ["Plane-wave PAW DFT in VASP 6.6.1, as the difference of total energies with and without a core hole, corrected on a surface for the hole's periodic images. Each functional takes the same structure, which r²SCAN+rVV10 in our DFT code relaxed, mostly from a learned potential's proposal. Each element's binding energies are tied to one measured line, so the functionals' agreement on their size shows little, and it's their changes between members that test them. The runs have a frozen core, and on our test molecules r²SCAN's 2p shifts of Al, Si, P and S were on average 6 to 7% larger than all-electron PySCF's, by up to 0.6 eV, and some metals' were off by as large a share or more. A small shift whose initial- and final-state parts nearly cancel can be off by a larger one. A member with unlike atoms of an element gives the sort that its note names. Unless the quantity names an element, that atom can be of another element from one member to the next, as the one that binds comes first. Outside metals each face has its own zero, its vacuum level, so a change of binding energy between faces includes that of their potentials, and spectra wouldn't show it as it stands. Members can differ in their site and coverage, and their own records have the known errors."], "members": [{"member": "MeOH", "note": "1s of O in MeOH, bonded to H and C, and to Si of the surface; counted from free MeOH's O bonded to H and C; its own record has a doubt. Its energy was slow to settle, probably as electrons drifted into a level that the hole pulls down, so every functional's value may include some or all of that transfer.", "HSE06": 0.8, "PBEsol": 0.63}, {"member": "EtOH", "note": "1s of O in EtOH, bonded to H and C, and to Si of the surface; counted from free EtOH's O bonded to H and C", "HSE06": 0.79, "PBEsol": 0.65}]}, {"quantity": "C 1s binding energy from the clean face's vacuum level, in eV", "methods_and_checks": ["Plane-wave PAW DFT in VASP 6.6.1, as the difference of total energies with and without a core hole, corrected on a surface for the hole's periodic images. Each functional takes the same structure, which r²SCAN+rVV10 in our DFT code relaxed, mostly from a learned potential's proposal. Each element's binding energies are tied to one measured line, so the functionals' agreement on their size shows little, and it's their changes between members that test them. The runs have a frozen core, and on our test molecules r²SCAN's 2p shifts of Al, Si, P and S were on average 6 to 7% larger than all-electron PySCF's, by up to 0.6 eV, and some metals' were off by as large a share or more. A small shift whose initial- and final-state parts nearly cancel can be off by a larger one. A member with unlike atoms of an element gives the sort that its note names. Unless the quantity names an element, that atom can be of another element from one member to the next, as the one that binds comes first. Outside metals each face has its own zero, its vacuum level, so a change of binding energy between faces includes that of their potentials, and spectra wouldn't show it as it stands. Members can differ in their site and coverage, and their own records have the known errors."], "members": [{"member": "MeOH", "note": "1s of C in MeOH, bonded to 3 H and O; its own record has a doubt. Its energy was slow to settle, probably as electrons drifted into a level that the hole pulls down, so every functional's value may include some or all of that transfer.", "HSE06": 292.63, "PBEsol": 292.38}, {"member": "EtOH", "note": "1s of C in EtOH, bonded to 2 H, O and C; its own record has a doubt. Its energy was slow to settle, probably as electrons drifted into a level that the hole pulls down, so every functional's value may include some or all of that transfer.", "HSE06": 292.6, "PBEsol": 292.38}]}, {"quantity": "shift from the substrate's own line, of a surface atom that the species has changed, in eV", "methods_and_checks": ["Plane-wave PAW DFT in VASP 6.6.1, as the difference of total energies with and without a core hole, corrected on a surface for the hole's periodic images. Each functional takes the same structure, which r²SCAN+rVV10 in our DFT code relaxed, mostly from a learned potential's proposal. Each element's binding energies are tied to one measured line, so the functionals' agreement on their size shows little, and it's their changes between members that test them. The runs have a frozen core, and on our test molecules r²SCAN's 2p shifts of Al, Si, P and S were on average 6 to 7% larger than all-electron PySCF's, by up to 0.6 eV, and some metals' were off by as large a share or more. A small shift whose initial- and final-state parts nearly cancel can be off by a larger one. A member with unlike atoms of an element gives the sort that its note names. Unless the quantity names an element, that atom can be of another element from one member to the next, as the one that binds comes first. Outside metals each face has its own zero, its vacuum level, so a change of binding energy between faces includes that of their potentials, and spectra wouldn't show it as it stands. Members can differ in their site and coverage, and their own records have the known errors."], "members": [{"member": "MeOH", "note": "2p3/2 of surface Si bonded to 4 Si, and to O of the species", "r²SCAN": 1.15, "HSE06": 1.22, "PBEsol": 1.03}, {"member": "EtOH", "note": "2p3/2 of surface Si bonded to 4 Si, and to O of the species", "r²SCAN": 1.16, "HSE06": 1.24, "PBEsol": 1.04}], "agreement": {"margin": 0.1, "all methods": {"on_each_member's_sign": {"agree": 2, "disagree": 0}, "on_each_pair's_order": {"agree": 0, "disagree": 0, "too_close_to_tell": 1}}, "HSE06 against r²SCAN": {"on_each_member's_sign": {"agree": 2, "disagree": 0}, "on_each_pair's_order": {"agree": 0, "disagree": 0, "too_close_to_tell": 1}, "mean_difference": 0.075, "mean_absolute_difference_as_percent_of_the_mean_size": 6.5, "mean_absolute_difference_in_changes_between_members_as_percent_of_their_mean_size": null}, "PBEsol against r²SCAN": {"on_each_member's_sign": {"agree": 2, "disagree": 0}, "on_each_pair's_order": {"agree": 0, "disagree": 0, "too_close_to_tell": 1}, "mean_difference": -0.12, "mean_absolute_difference_as_percent_of_the_mean_size": 10.4, "mean_absolute_difference_in_changes_between_members_as_percent_of_their_mean_size": null}}}]}